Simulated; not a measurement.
{"formula": "TiCu2P", "space_group": "I4_1/amd", "property": "vacancy", "of": {"defect": "P vacancy", "charge": 0}, "method": {"name": "r²SCAN supercell, relaxed in a fixed cell", "program": "dft", "known_error": "In 25 pure metals the vacancy's energy was 0.3 eV from the measured one on average and up to 1.1 eV off; no alloy or metallic compound was checked, and of magnetic compounds only two oxides, whose O vacancies were 0.3 and 0.9 eV too high."}, "notes": ["It is in a supercell of 144 atoms that repeats every 10.5 Å.", "In the compound the chemical potential of P is at most its element's, and wherever it is lower, the vacancy costs less by as much."], "values": {"formation_energy_with_its_atom_put_in_its_element_eV": 3.38, "the_same_with_no_atom_moved_eV": 3.56, "element_as": "black P (space group Cmce; measured enthalpies usually start from red P or else from white P, which lies higher)", "change_of_net_moment_muB": 0.0}, "structure": {"origin_choice": 2, "cell": {"a": 3.499, "c": 33.213}, "sites": [["Ti", "8e", 0, 0.25, 0.097], ["Cu", "8e", 0, 0.25, 0.2797], ["Cu", "8e", 0, 0.25, 0.7773], ["P", "8e", 0, 0.25, 0.172]], "relaxed_in": "r²SCAN", "starting_structure": "a calculated one from the Materials Project"}, "ground_state": {"method": "r²SCAN", "program": "dft", "energy_above_hull_meV_per_atom": 27, "magnetic_order": "none"}, "notes_on_the_results": {"notes": ["Relaxing moves the nearest atoms: 4 Cu by 0.06 Å inwards on average; 5 Ti by 0.04 Å outwards on average.", "A learned potential (PET-OMat) gave DFT its first guess, and found no other low minimum by pushing the atoms around this vacancy."]}, "run_times": {"this_property": ["Choice of a supercell: 1 s on 16 vCPUs (AMD EPYC).", "The learned potential PET-OMat, relaxations of a supercell with a vacancy (143 atoms, 1 defect position): 55 s on 16 vCPUs (AMD EPYC).", "r²SCAN relaxation in a fixed cell, 2 runs (9 k-points, 4 steps): 2.2 min (143 atoms) and 2.2 min (144 atoms) on 16 vCPUs (AMD EPYC).", "r²SCAN single point, 5 runs: from 14 s (16 atoms, 900 k-points) to 9.2 min (143 atoms, 100 k-points) on 16 vCPUs (AMD EPYC), summing to 21 min.", "r²SCAN single point (16 atoms, 81 k-points): 9 s on 4 vCPUs (Intel Xeon).", "Together these used 7.0 vCPU-hours.", "Its runs, timed or not, include those on the perfect crystal, but not any shared ones behind its element's energy."]}}